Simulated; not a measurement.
{"formula": "CdZn4O5", "space_group": "I-4m2", "property": "point defect", "of": {"defect": "Cl on O's site", "site": ["O", "4f", 0, 0.5, 0.0615]}, "method": {"name": "HSE06 supercell at one k-point, with the atoms held where r²SCAN left them after a search in PBEsol, and corrected for its size", "program": "VASP 6.6.1, with our DFT code for the band gap and the permittivities, and pydefect 0.10.1 for the correction"}, "notes": ["Charges from +1 to −1 were calculated, in a supercell of 90 atoms whose images lie 9.8 Å apart. There, at one mean-value k-point, away from Γ, VASP relaxed twelve defect structures with PBEsol, and then, with r²SCAN, the best at each charge that the defect held. A relaxation stops, often at its first step in the second functional, once it is predicted to gain under 4 meV more in the first or 8 meV in the second, and that gain is counted. One that runs out of steps may have up to 50 meV left. The size correction (after Kumagai and Oba) uses a static permittivity of 10.1 to 10.4 by axis. Of three sites it is on the one that is lowest at a charge of +1, by 0.07 and 0.11 eV in PBEsol. Its other charges were started only there, and on another site its levels may differ.", "Only the nearest neighbours are listed, so longer bonds may be left out.", "A shallow level's depth isn't the hybrid's own, since the model takes its mass and permittivity from the study in r²SCAN.", "The remaining notes are on the crystal's structure and ground state.", "The gap of an oxide of Zn, Cd, In or tetravalent Sn in r²SCAN is often half the real one."], "caution": "Some of these results are doubtful; see the notes after them.", "structure": {"cell": {"a": 3.276, "c": 23.46}, "sites": [["Cd", "2a", 0, 0, 0], ["Zn", "4e", 0, 0, 0.2028], ["Zn", "4e", 0, 0, 0.3914], ["O", "2c", 0, 0.5, 0.25], ["O", "4f", 0, 0.5, 0.0615], ["O", "4f", 0, 0.5, 0.6557]], "relaxed_in": "r²SCAN", "starting_structure": "a calculated one, made by putting other elements into a structure from the Materials Project or the Crystallography Open Database and relaxing it with the learned potential PET-OMat"}, "values": {"host_band_gap_eV": 1.89, "stable_charges": [1, 0], "transition_levels": [{"charges": "+1/0", "above_valence_band_eV": 1.86, "below_conduction_band_eV": 0.02, "kind": "shallow donor"}]}, "ground_state": {"method": "r²SCAN", "program": "our DFT code", "energy_above_hull_meV_per_atom": 38, "magnetic_order": "none"}, "notes_on_the_results": {"notes": ["VASP then ran HSE06 on two of the defect's structures and on the perfect cell, with the atoms held. Those are the states that were stable in r²SCAN or might become so, and the hybrid hasn't tested any other charge. The valence-band top is the perfect cell's highest level, moved by r²SCAN's step from its k-point to the true top, and the gap of 1.9 eV is HSE06's by our DFT code.", "As the Fermi level rises through the gap, the defect's charge goes from +1 to 0. (+1/0) is shallow: no deeper state of its electron was found, and a hydrogen-like model with a calculated band mass of 0.17 free-electron masses binds it by roughly 0.021 eV. No negative state was found to be stable in the gap.", "Counting from the valence-band top, the study from r²SCAN's energies, in the same gap, has (+1/0) shallow, about 0.021 eV from the conduction-band bottom by a hydrogen-like model.", "At a charge of +1, it has 2 Zn at 2.39 Å and 2 Cd at 2.55 Å, where O had 2 Zn at 1.97 Å and 2 Cd at 2.18 Å.", "In HSE06 some of the charge is in a band at a charge of 0, so that state is left out.", "At a charge of −1 the extra electrons spread widely from each of the search's usual starting structures that settled in PBEsol, whose conduction band lies too low. So four distorted starting structures were relaxed again at a k-point where that band lies 0.96 eV higher. None gave a settled structure with those electrons localised in the gap. A DX centre isn't ruled out.", "These further numbers aren't settled. A state at a charge of 0 isn't counted, since some of the charge is in a band. If it is counted, then by HSE06's own states, at +1 and 0, (+1/0) lies 0.47 eV inside the conduction band. The energy of so spread an electron depends on the cell. At its one k-point, the perfect crystal's lowest empty level lies 0.74 eV above the conduction-band bottom, and the electron gains up to 0.12 eV by exchange with itself."], "on_the_method": {"known_error": "Twenty donors' levels were 0.13 eV from measured ones on average, but the eight deeper than 0.1 eV were 0.3 off and the worst 1.2."}}, "run_times": {"this_property": ["Our DFT code, r²SCAN single point (10 atoms, 81 k-points): 4 s on 4 vCPUs (Intel Xeon 6975P-C).", "Our DFT code, HSE06 single point (10 atoms, 144 k-points): 15 min on 16 vCPUs (AMD EPYC).", "Our DFT code, r²SCAN single point with band energies (10 atoms, 243 k-points, bands at 4 k-points): 8 s on 4 vCPUs (AMD EPYC 9R45).", "Our DFT code, r²SCAN DFPT Γ-point phonons, permittivity and Born charges with their ground state (10 atoms, 288 k-points, 1,944-point k-mesh for the density and further k-points of its own for the field's response): 9.3 min on 4 vCPUs (Intel Xeon 6975P-C).", "pydefect, finite-size charge corrections, 12 runs: 3 s each on 4 vCPUs (AMD EPYC), summing to 36 s.", "Its runs, timed or not, include those on the perfect crystal, and the semilocal search for the defect's structures."]}}